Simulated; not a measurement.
{"formula": "Tl2CeNdS4", "space_group": "P2/m", "property": "refractive index and optical absorption", "method": {"name": "r²SCAN+rVV10 by independent particles, moved to HSE06's gap, without excitons, local fields, phonons or spin–orbit coupling", "program": "our DFT code", "known_error": "We have no test on magnets or with 4f electrons held in the core, and in our tests on 54 other crystals with direct gaps over 1.2 eV, it missed the refractive index measured below the gap by 3% on average."}, "notes": ["Spin–orbit coupling, which is left out, splits a partly filled f shell, and may change the gap and this spectrum markedly.", "The onsets share the error of HSE06's gap. We have no test on such magnets, and in our tests on 44 magnetic insulators of 3d metals HSE06 missed the measured gap by 0.7 eV on average.", "The remaining notes are on the crystal's structure and ground state.", "Nd is calculated as trivalent, with its 4f electrons held in the core, so their moment and levels are left out. Its PAW file is pslibrary's, regenerated with an added f projector that was set by agreement with VASP.", "r²SCAN leaves the 4f electron of trivalent Ce at the Fermi level, which can make an insulator a metal. A partly filled 4f shell has several states in r²SCAN, and a calculation can end in one that is up to 0.1 eV per atom above the lowest.", "r²SCAN+rVV10 can choose the wrong magnetic order, or give one to a crystal that really has none."], "caution": "Some of these results are doubtful; see the notes after them.", "values": {"refractive_index_at_long_wavelengths": 2.39, "electronic_permittivity": 5.72, "refractive_index_at_589_nm": 2.5, "birefringence_at_long_wavelengths": 0.01, "birefringence_at_589_nm": 0.007, "abbe_number": null, "onset_of_direct_absorption_at_1_per_μm_eV": 2.69, "onset_above_band_gap_eV": 0.35, "onset_of_direct_absorption_at_10_per_μm_eV": 4.73, "direct_absorption_at_589_nm_per_μm": 0, "efficiency_of_an_ideal_solar_cell_0.5_μm_thick_by_direct_absorption_percent": 6.3}, "structure": {"cell": {"a": 7.224, "b": 4.17, "c": 7.785, "beta": 107.99}, "sites": [["Tl", "1a", 0, 0, 0], ["Tl", "1e", 0.5, 0.5, 0], ["Ce", "1f", 0, 0.5, 0.5], ["Nd", "1g", 0.5, 0, 0.5], ["S", "2m", 0.2368, 0, 0.7069], ["S", "2n", 0.2654, 0.5, 0.293]], "relaxed_in": "r²SCAN+rVV10", "starting_structure": "a calculated one from the Alexandria database"}, "ground_state": {"method": "r²SCAN+rVV10", "program": "our DFT code", "energy_above_hull_meV_per_atom": 0, "magnetic_order_without_the_4f_moments_of_Nd": "antiferromagnetic", "kind_of_order_is_decided_in_this_method": false}, "notes_on_the_results": {"notes": ["Every transition is moved up by 1.58 eV, which makes the least direct gap 2.46 eV, as in HSE06. The band gap in HSE06 is 2.35 eV, and without phonons nothing is absorbed between the two.", "The transition across r²SCAN+rVV10's least direct gap is forbidden or nearly so: its Kane energy 2|p|²/m is under 0.01 eV. The first transition at that point whose mean Kane energy is 1 eV or more lies 2.56 eV higher.", "Some polarisation reaches 1 per μm at 2.65 eV, and at 2.92 eV all of them do, a spread of 0.27 eV. The first polarisation lies along b and the last nearly perpendicular to the ab plane, 90° apart. In between, the strongest absorption falls back to 2.0 per μm, at 2.91 eV.", "Up to 9 eV, the mean ε₂, smoothed by 0.1 eV, has peaks of 0.23 at 2.9 eV and 13 at 6.1 eV.", "The mean index rises by 0.0992 from 656 to 486 nm, for an Abbe number of 15.1, which doesn't count, since the crystal absorbs at or near those wavelengths.", "Sunlight (AM1.5G) offers 8.2 mA/cm² above the band gap of 2.35 eV, of which a film 500 nm thick on a mirror, with no reflection at its front, absorbs 3.4 by direct transitions. With only the radiative loss of a perfect absorber with that gap, a film's efficiency would be 6.3%. That is as uncertain as the absorption near the edge.", "The shift exceeds the gap that it corrects, so the strength of the absorption near the edge is uncertain. Where that absorption is strong, the index is uncertain too, even at long wavelengths. In a magnet one shift for all transitions is crude, and those within an ion's own shell, which colour many such crystals, are missing. With Tl, spin–orbit coupling could lower the edge by anything from almost nothing to about 1.2 eV, and no value from this spectrum is corrected for that. If p, d or f levels of Tl form a band edge, spin–orbit coupling mixes them, which can brighten a weak or forbidden transition, though not one that parity forbids, and can shrink the spread between polarisations. The 4f electrons of Nd are held in the core, so every transition from or to them is missing, and the real crystal can absorb light below these onsets. r²SCAN+rVV10 misplaces the f levels of Ce, so the transitions from or to them are unreliable.", "The remaining notes are on the crystal's structure and ground state.", "The magnetic order is undecided, since the states that were compared may fill their orbitals differently.", "Beside the open 4f shell of trivalent Ce, the gap in r²SCAN+rVV10 usually opens at the 4f levels, and one of this size was typically a third of HSE06's in our tests."]}, "run_times": {"this_property": ["Our DFT code, HSE06 single point with band energies (16 atoms, 16 k-points, bands at 7 k-points, spin-polarised): 15 min on 16 vCPUs (Intel Xeon).", "Our DFT code, r²SCAN+rVV10 single point with independent-particle optics, 2 runs (16 atoms, 100 k-points, spin-polarised): 89 s (1 k-point for the optics, 59 empty bands) and 8.8 min (114 empty bands, k·p interpolation between the k-points) on 16 vCPUs.", "Together these used 6.8 vCPU-hours."]}}